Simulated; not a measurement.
{"formula": "LiTlPtF6", "space_group": "P-31c", "property": "effective masses", "method": {"name": "r²SCAN without spin–orbit coupling or phonons, as the bare bands' conductivity masses, averaged over each edge's carriers at 300 K", "program": "The DFT code and BoltzTraP2 26.3.1"}, "notes": ["A carrier's mass is the harmonic mean over directions.", "The distance to the next band is the least at one k-point, among the states within 0.1 eV of the edge.", "Coordinates of k are in the reciprocal axes of the conventional cell.", "The remaining notes are on the crystal's structure and ground state.", "In our tests on compounds of Rh, Ir, Pd, Pt or Au with oxygen or a halogen, the gap in r²SCAN was typically 30 to 50% narrower than HSE06's, which may itself be too wide."], "caution": "Some of these results are doubtful; see the notes after them.", "structure": {"cell": {"a": 5.239, "c": 12.321}, "sites": [["Li", "2c", "1/3", "2/3", 0.25], ["Tl", "2b", 0, 0, 0], ["Pt", "2d", "2/3", "1/3", 0.25], ["F", "12i", 0.0146, 0.3673, 0.6624]], "relaxed_in": "r²SCAN", "starting_structure": "a calculated one from the Alexandria database"}, "values": {"electron_mass_mₑ": 6.0, "electron_masses_by_direction_mₑ": {"in the ab plane": 6.8, "along c": 4.9}, "electron_density_of_states_mass_mₑ": 15, "effective_density_of_conduction_states_at_300_K_per_cm3": 1.4e+21, "conduction_bottom_at": "M", "distance_to_the_next_conduction_band_eV": 0.0, "hole_mass_mₑ": 2.7, "hole_masses_by_direction_mₑ": {"in the ab plane": 4.8, "along c": 1.5}, "hole_density_of_states_mass_mₑ": 4.9, "effective_density_of_valence_states_at_300_K_per_cm3": 2.8e+20, "valence_top_at": "near k = (0.66, −0.32, 0.45)", "distance_to_the_next_valence_band_eV": 0.09}, "ground_state": {"method": "r²SCAN", "program": "dft", "energy_above_hull_meV_per_atom": 30, "magnetic_order": "none"}, "notes_on_the_results": {"on_the_method": {"known_error": "We have no test on bands as narrow as its electrons', whose masses depend strongly on the functional, and whose real carriers often hop as small polarons."}}, "run_times": {"this_property": ["r²SCAN single point with band energies, 2 runs (18 atoms, 48 k-points): 8 s (bands at 1 k-point) and 16 s (bands at 35 k-points) on 4 vCPUs (Intel Xeon).", "r²SCAN single point with band energies, 4 runs (18 atoms, 48 k-points): from 16 s to 31 s (both of those: bands at 320 k-points) on 16 vCPUs, summing to 99 s.", "BoltzTraP2, band interpolation and Boltzmann transport (18 atoms, 10 bands, 347 irreducible k-points): 8 s on 4 vCPUs (Intel Xeon).", "Together these used 29 vCPU-minutes."]}}